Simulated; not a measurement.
{"formula": "La4PtAu3", "space_group": "Pmm2", "property": "Bader charges", "method": {"name": "r²SCAN, with Bader's analysis of the density", "program": "our DFT code", "known_error": "In our tests on over 100 crystals, our DFT code's and VASP's mean charges of an element differed by 0.01 e in the median, and by about 0.3 e at most, in perchlorates, where our DFT code's match a calculation with all the electrons."}, "notes": ["A Bader charge is not an oxidation state: in a salt it's usually smaller, and in an alloy it also counts how the atoms share the space.", "Our own script averages the atoms' charges, and gives any maximum of the density on a bond between two like atoms of a non-metal or metalloid to those atoms.", "Electrons between the atoms, as in an electride, count as an atom's unless the density has a maximum there.", "The values leave out spin–orbit coupling."], "structure": {"cell": {"a": 3.991, "b": 4.754, "c": 11.424}, "sites": [["La", "1a", 0, 0, 0], ["La", "1b", 0, 0.5, 0.2807], ["La", "1c", 0.5, 0, 0.5189], ["La", "1d", 0.5, 0.5, 0.7796], ["Pt", "1a", 0, 0, 0.7361], ["Au", "1b", 0, 0.5, 0.5571], ["Au", "1c", 0.5, 0, 0.2324], ["Au", "1d", 0.5, 0.5, 0.0572]], "relaxed_in": "r²SCAN", "starting_structure": "a calculated one from the Alexandria database"}, "values": {"mean_charges_e": {"La": 1.5, "Pt": -1.64, "Au": -1.45}, "mean_basin_volumes_Å3": {"La": 23.2, "Pt": 30.7, "Au": 31.1}}, "ground_state": {"method": "r²SCAN", "program": "our DFT code", "energy_above_hull_meV_per_atom": 4, "magnetic_order": "none"}, "run_times": {"this_property": ["Our DFT code, r²SCAN single point with Bader charges (8 atoms, 432 k-points): 78 s on 4 vCPUs (AMD EPYC)."]}}